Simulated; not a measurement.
{"formula": "MgZrSn", "space_group": "P4/nmm", "property": "optical response and colour of a metal", "method": {"name": "r²SCAN", "program": "dft", "known_error": "In our tests on 21 metals, its reflectance near 633 nm missed the measured one by 4 percentage points in the median, but by 19 to 28 in copper, TiN and AuAl₂, and in an earlier test by 38 in VN."}, "notes": ["The spectrum is that of independent particles, without local fields or spin–orbit coupling. The free electrons' damping isn't calculated, but taken as 0.1 eV. The transitions between bands are smeared by 0.1 eV, and their lifetimes, which would smooth peaks and dips, are left out.", "A reflectance is a flat surface's at normal incidence, and the colour is that of its mirror reflection in daylight. They and ε are means over polarisations. The film is free-standing and has that mean ε, and the sunlight is AM1.5G. The sphere is far smaller than the wavelength, and a value for a range is a mean over photon energy.", "The lowest plasmon is taken as the first energy at which ε₁ rises through zero with an ε₂ under 2, or under 5 if that zero is sharp. The strongest peak of energy loss can lie far higher. Over 8 eV ε₁ often grazes zero, so the plasmon can be many eV wide, and another zero could have counted. Its energy hasn't been tested against measurement."], "values": {"unscreened_plasma_energy_of_free_electrons_eV": 3.3, "least_unscreened_plasma_energy_over_polarisations_eV": 2.69, "polarisation_of_plasmon_and_onset": "along c", "lowest_plasmon_eV": 15.2, "interband_onset_eV": null, "reflectance_percent": {"450 nm": 48, "550 nm": 51, "633 nm": 52, "650 nm": 51}, "permittivity_at_633_nm": {"ε1": 5.0, "ε2": 22}, "interband_ε2": {"0.5 eV": 35, "0.75 eV": 32, "1 eV": 28, "1.25 eV": 27, "1.5 eV": 23, "2 eV": 22, "3 eV": 12, "5 eV": 11}, "colour_CIELAB": {"L*": 77, "a*": 0, "b*": 4, "C*": 4}, "sunlight_absorbed_by_an_opaque_piece_percent": 47, "daylight_through_a_10_nm_film_percent": 23, "width_of_hyperbolic_range_eV": 0.0, "absorption_of_a_small_sphere_in_water_um2_per_um3": {"400 to 700 nm": 15, "700 to 1350 nm": 5.4}, "mean_interband_ε2_from_800_to_2500_nm": 29}, "structure": {"origin_choice": 2, "cell": {"a": 4.13, "c": 7.808}, "sites": [["Mg", "2a", 0.75, 0.25, 0], ["Zr", "2c", 0.25, 0.25, 0.3541], ["Sn", "2c", 0.25, 0.25, 0.7269]], "relaxed_in": "r²SCAN", "starting_structure": "a calculated one from the Alexandria database"}, "ground_state": {"method": "r²SCAN", "program": "dft", "energy_above_hull_meV_per_atom": 77, "magnetic_order": "none"}, "notes_on_the_results": {"notes": ["The free electrons' plasma energy is 3.30 eV (2.7 across c and 4.3 along c). The plasmon is given for light polarised along c, where the crystal conducts best. That polarisation's ε₁ first rises through zero at 1.14 eV, but with an ε₂ of 20 that is too damped to count as a plasmon. The lowest zero that is sharp, or has little loss, is the plasmon at 15.20 eV.", "Up to 8 eV, the mean ε₂ of the transitions between bands has local peaks of 19 at 3.9 eV and 12 at 5.3 eV. For light polarised along c, the ε₂ of the transitions between bands is already over 1 at 0.3 eV, the lowest energy that is looked at, so no onset is given. A clear window, in which it stays under 1 just above the plasmon, is looked for only where the plasmon lies under 5 eV.", "The absorption of a small sphere of it in water has no strong, clear peak between 0.5 and 5 eV, but rises to 44 μm² per μm³ by 5 eV. The sphere's plasmon needs ε₁ near −3.5 and a small ε₂.", "From 0.38 eV to 1.13 eV, ε₁ is negative for one polarisation and positive for another, and that is the widest of several such stretches. But to count as hyperbolic it has to be larger in size than ε₂ in both, and no such range is 0.05 eV wide. Within that stretch it comes nearest at 0.59 eV, where ε is 13 + 43i across c and −29 + 32i along c."]}, "run_times": {"this_property": ["r²SCAN single point with independent-particle optics (6 atoms, 432 k-points, 87 bands, k·p interpolation between the k-points): 56 s on 4 vCPUs (Intel Xeon)."]}}